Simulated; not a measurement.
{"formula": "TiV3O9", "space_group": "Cc", "property": "electronic permittivity and Born charges", "method": {"name": "HSE06 perturbation theory, with the ions held, on the structure from r²SCAN+U (U = 1.4 eV on Ti and 1 eV on V), in its magnetic order", "program": "dft", "known_error": "In our tests of HSE06 on 15 magnetic insulators, beside four in which it gave no value or didn't finish, the electronic permittivity was typically 6% from the measured one, and no crystal's mean error was much over 10%, except in two compounds of Eu, whose values were 20 and 51% too high."}, "notes": ["The indices and the reflectance, at normal incidence, hold well below the gap and above the vibrations, and the polarisability is by Clausius and Mossotti's relation. A single permittivity is a mean over directions, and the single index and the reflectance follow from the mean electronic permittivity. The principal indices are listed lowest first, and the birefringence is their spread.", "Tensors have x along a and y in the plane of a and b, and a Born tensor is that of the atom at its site's listed position, with a row for each direction of the field. An element's sites are numbered in the structure's order.", "The structure's stability wasn't tested in HSE06.", "The remaining notes are on the crystal's structure and ground state.", "r²SCAN+U can choose the wrong magnetic order, or give one to a crystal that really has none.", "A U can give moments to a compound with one d electron that really has none, as it does the metal SrVO₃, and VO₂, whose ions really pair."], "caution": "Some of these results are doubtful; see the notes after them.", "values": {"electronic_permittivity": 4.65, "refractive_index": 2.16, "principal_refractive_indices": [2.113, 2.168, 2.185], "birefringence": 0.072, "reflectance_below_the_gap": 0.134, "electronic_polarisability_Å3_per_formula_unit": 26.3, "electronic_permittivity_tensor": [[4.49, 0, 0.09], [0, 4.7, 0], [0.09, 0, 4.75]], "born_charges_e": [{"site": "Ti", "mean": 8.1, "tensor": [[8.25, 0.62, -2.06], [-1.55, 8.04, -0.74], [2.64, 1.44, 8.0]]}, {"site": "V1", "mean": 4.54, "tensor": [[5.19, -0.06, 0.07], [0.88, 4.03, -1.61], [-1.44, -1.17, 4.4]]}, {"site": "V2", "mean": 5.42, "tensor": [[5.17, -0.29, 1.24], [0.77, 6.3, 0.35], [-0.2, -0.3, 4.8]]}, {"site": "V3", "mean": 4.98, "tensor": [[5.04, 0.96, 0.11], [-0.72, 4.99, 0.77], [-1.15, -0.27, 4.91]]}, {"site": "O1", "mean": -2.86, "tensor": [[-5.22, -1.5, 1.96], [-1.57, -1.62, 0.88], [1.19, 0.47, -1.73]]}, {"site": "O2", "mean": -3.01, "tensor": [[-1.02, -0.04, 0.17], [0.26, -3.44, -2.55], [0.23, -3.41, -4.59]]}, {"site": "O3", "mean": -2.85, "tensor": [[-2.45, 1.44, -1.52], [2.44, -3.13, 2.72], [-1.91, 1.69, -2.97]]}, {"site": "O4", "mean": -2.11, "tensor": [[-2.53, 2.0, 0.43], [2.06, -2.98, -0.59], [0.85, -0.92, -0.83]]}, {"site": "O5", "mean": -1.69, "tensor": [[-1.19, 0.38, -1.2], [0.3, -1.08, 0.68], [-0.96, 1.08, -2.8]]}, {"site": "O6", "mean": -2.51, "tensor": [[-2.78, -2.59, 0.68], [-2.73, -3.91, 0.68], [1.39, 1.63, -0.84]]}, {"site": "O7", "mean": -2.82, "tensor": [[-2.57, -1.74, -1.72], [-1.75, -2.96, -2.32], [-1.81, -1.92, -2.92]]}, {"site": "O8", "mean": -2.63, "tensor": [[-0.88, 0.13, 0.15], [-0.21, -2.81, 2.21], [0.39, 2.94, -4.2]]}, {"site": "O9", "mean": -2.56, "tensor": [[-5.01, 1.05, 1.7], [1.55, -1.44, -0.79], [0.79, -0.18, -1.23]]}]}, "structure": {"cell": {"a": 14.106, "b": 6.979, "c": 10.124, "beta": 126.38}, "sites": [["Ti", "4a", 0, 0.2448, 0], ["V", "4a", 0.122, 0.4045, 0.813], ["V", "4a", 0.2529, 0.0284, 0.7527], ["V", "4a", 0.3684, 0.3984, 0.6767], ["O", "4a", 0.016, 0.355, 0.8392], ["O", "4a", 0.0832, 0.4531, 0.1502], ["O", "4a", 0.1428, 0.1008, 0.0914], ["O", "4a", 0.1919, 0.1824, 0.8141], ["O", "4a", 0.2449, 0.4921, 0.5018], ["O", "4a", 0.3278, 0.1636, 0.6968], ["O", "4a", 0.3495, 0.1224, 0.4046], ["O", "4a", 0.4087, 0.4691, 0.3404], ["O", "4a", 0.4776, 0.381, 0.6549]], "relaxed_in": "r²SCAN+U (U = 1.4 eV on Ti and 1 eV on V)", "starting_structure": "a calculated one from the Alexandria database"}, "ground_state": {"method": "r²SCAN+U", "program": "dft", "energy_above_hull_meV_per_atom": 46, "magnetic_order": "ferromagnetic", "kind_of_order_is_decided_in_this_method": false}, "notes_on_the_results": {"notes": ["Where the gap without exact exchange is narrow or closed, as it is here, HSE06's electronic permittivity can be far off.", "The remaining notes are on the crystal's structure and ground state.", "The magnetic order is undecided, since the lowest states are too close to rank with confidence."]}, "run_times": {"this_property": ["HSE06 single point (26 atoms, 24 k-points, spin-polarised): 12 min on 16 vCPUs (AMD EPYC).", "HSE06 DFPT permittivity and Born charges with their ground state (26 atoms, 24 k-points, spin-polarised): 2.1 h on 32 vCPUs (AMD EPYC).", "Together these used 71 vCPU-hours."]}}